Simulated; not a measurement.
{"formula": "Y2NiPtC", "space_group": "P4/mmm", "property": "electric field gradients and quadrupole couplings", "method": {"name": "r²SCAN", "program": "our DFT code", "known_error": "These runs use's own PAW data, which differ from the ground state's."}, "notes": ["The gradients are for atoms at rest. Vzz is the tensor's principal value of largest size. A coupling is the size of eQVzz/h, for the isotope's tabulated quadrupole moment Q (Stone, IAEA, INDC(NDS)-0833, 2021).", "Spin–orbit coupling is left out, which can move the gradients at and beside Pt. In our tests it moved some heavy elements' by next to nothing, and Bi's in Bi₂Se₃ by over half.", "We haven't compared a gradient at Pt with measurement, so the known error doesn't cover it."], "caution": "Some of these results are doubtful; see the notes after them.", "values": {"sites": {"Y": {"Vzz_1e21_V_per_m2": -14.1, "asymmetry": 0.08}, "Ni": {"Vzz_1e21_V_per_m2": -5.94, "asymmetry": 0.0, "isotope": "61Ni", "quadrupole_coupling_size_MHz": 23.3, "highest_NQR_line_MHz": 11.6}, "Pt": {"Vzz_1e21_V_per_m2": 0.89, "asymmetry": 0.0, "Vzz_axis": "along c"}, "C": {"Vzz_1e21_V_per_m2": -2.32, "asymmetry": 0.0}}}, "structure": {"cell": {"a": 4.954, "c": 3.597}, "sites": [["Y", "2e", 0, 0.5, 0.5], ["Ni", "1a", 0, 0, 0], ["Pt", "1c", 0.5, 0.5, 0], ["C", "1b", 0, 0, 0.5]], "relaxed_in": "r²SCAN", "starting_structure": "a calculated one from the Alexandria database"}, "ground_state": {"method": "r²SCAN", "program": "our DFT code", "energy_above_hull_meV_per_atom": 82, "magnetic_order": "none"}, "notes_on_the_results": {"notes": ["At Pt, a coarser mesh of k-points changes the gradient by 5%.", "By Löwdin's projections in our DFT code, Pt's d orbitals hold 9.14 electrons, and dxy + dx²−y² − (dxz + dyz)/2 − dz² is +0.06, with z along the axis of Vzz. These counts move charge from anions to cations, so they compare only between sites with like neighbours, and to about 0.03 electron. A positive imbalance makes Vzz more positive, but uneven p orbitals, which aren't counted, often outweigh it.", "The gradient at Pt is what is left of large parts that cancel.", "The gradient at Ni is less sure than the known error says. In our repeats of gradients over 0.3 × 10²¹ V/m² that passed our other checks, our DFT code's and VASP's sizes differed by over a quarter at 17 of 48 sites of Ni, against 4% of the sites of most other elements.", "At Y, Ni and C, a coarser mesh of k-points may change the gradient by up to a quarter, or by 0.04 × 10²¹ V/m² where it is small."]}, "run_times": {"this_property": ["Our DFT code, r²SCAN single point with electric field gradients (5 atoms, 4,320 k-points): 36 s on 4 vCPUs (Intel Xeon).", "Our DFT code, r²SCAN single point with electric field gradients on a coarser k-mesh as a check (5 atoms, 1,944 k-points): 31 s on 4 vCPUs (Intel Xeon).", "Our DFT code, r²SCAN single point (5 atoms, 980 k-points): 24 s on 4 vCPUs (Intel Xeon).", "Together these used 6.1 vCPU-minutes."]}}